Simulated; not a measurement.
{"formula": "Rb2Sc2HfS6", "space_group": "C2/m", "property": "orbital make-up of the electronic states", "method": {"name": "r²SCAN+rVV10, with Löwdin's projections of the states", "program": "our DFT code", "known_error": "In our tests on 61 crystals, our DFT code and VASP agreed within 0.05 eV on a centre and 1 point on a share nine times in ten, but another choice of orbitals often changes a share by 10 to 60% of itself, and typically moves a centre by 0.1 eV, or by 0.3 for an early metal's d and 0.7 for a metal's p."}, "notes": ["Our DFT code projects the states on free atoms' orbitals, made orthogonal by Löwdin's method, and our own script averages over energy, so counts and shares are approximate.", "A shell's centre is the mean energy of the middle 80% of its filled states, over all its element's atoms, and its marks are the means around their 10% and 90% points. Its count includes its share of the bonds, so a formally empty shell has one too.", "Energies are from the valence-band top, and states are counted down to −17 eV. A shell may have gaps between its marks, so its centre is a mean and needn't be a level. Weight in a distant band can pull a mark far out, and the centre too.", "The shares of the highest filled and the lowest empty state are means over any states that are degenerate with them. Those within 0.3 eV can differ, since a flatter band nearby can outweigh that state.", "The rest of the states lies in shells that aren't named, such as most elements' outer s, or in no orbital, as between the atoms. Most metals' empty p shells aren't projected on, so their neighbours' counts and shares take in part of that weight.", "The d shell of Sc is wide enough to take in part of the neighbours' states, so its weight in the filled states can be too high.", "These states are calculated without spin–orbit coupling, which would split Hf 5d and Rb 4p.", "The remaining notes are on the crystal's structure and ground state.", "The gap in r²SCAN+rVV10 is typically 20 to 30% too narrow, by our tests."], "structure": {"cell": {"a": 6.467, "b": 11.2, "c": 8.055, "beta": 105.79}, "sites": [["Rb", "4g", 0, 0.168, 0], ["Sc", "4h", 0, 0.3332, 0.5], ["Hf", "2c", 0, 0, 0.5], ["S", "4i", 0.2677, 0, 0.3177], ["S", "8j", 0.2268, 0.1637, 0.6827]], "relaxed_in": "r²SCAN+rVV10", "starting_structure": "a calculated one from the Alexandria database"}, "values": {"filled_shells": {"Rb 4p": {"electrons_per_atom": 6.0, "centre_eV": -10.52, "lower_mark_eV": -11.1, "upper_mark_eV": -10.3}, "Sc 3d": {"electrons_per_atom": 1.6, "centre_eV": null, "lower_mark_eV": null, "upper_mark_eV": -1.2}, "Hf 5d": {"electrons_per_atom": 2.6, "centre_eV": null, "lower_mark_eV": null, "upper_mark_eV": -1.8}, "S 3p": {"electrons_per_atom": 4.9, "centre_eV": -2.03, "lower_mark_eV": -3.4, "upper_mark_eV": -0.7}}, "shares_within_0.3_eV_of_the_valence_band_top_percent": {"S 3p": 95, "Sc 3d": 2, "Hf 5d": 1, "the rest": 2}, "shares_within_0.3_eV_of_the_conduction_band_bottom_percent": {"Sc 3d": 52, "Hf 5d": 25, "S 3p": 11, "the rest": 11}, "shares_of_the_highest_filled_state_percent": {"S 3p": 99, "the rest": 1}, "shares_of_the_lowest_empty_state_percent": {"Sc 3d": 50, "Hf 5d": 26, "S 3p": 11, "the rest": 13}}, "ground_state": {"method": "r²SCAN+rVV10", "program": "our DFT code", "energy_above_hull_meV_per_atom": 0, "magnetic_order": "none"}, "notes_on_the_results": {"notes": ["Part of Sc 3d lies far down, among the s bands, which pull its lower mark down to −9.1 eV, and can pull its centre too, which comes out at −2.56 eV, so neither is given as a value.", "Part of Hf 5d lies far down, among the s bands, which pull its lower mark down to −11.6 eV, and can pull its centre too, which comes out at −3.58 eV, so neither is given as a value.", "The highest energy at which Rb 4p holds most of the states is −10.14 eV, and the next band begins 5.95 eV above that."]}, "run_times": {"this_property": ["Our DFT code, r²SCAN+rVV10 single point with density of states (11 atoms, 100 k-points, 700-point k-mesh for the density of states): 28 s on 16 vCPUs (AMD EPYC)."]}}